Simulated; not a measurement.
{"formula": "ZrGeO4", "space_group": "I4_1/a", "property": "the elastic constants, and the bulk, shear and Young's moduli", "method": {"name": "small strains, starting from the crystal as relaxed in r²SCAN", "program": "our DFT code", "run_in": "r²SCAN", "as_run": ["Our DFT code strained the relaxed crystal, in r²SCAN."], "in_general": "The cell is strained slightly along each independent direction, its atoms are relaxed, and the elastic constants are read from the stresses, in the ground state's own method and magnetic order. The moduli are Hill's means for a dense polycrystal at 0 K. They say how a perfect crystal gives at first, and nothing of when it yields or breaks. Our DFT code, VASP or ABINIT gives the forces and stresses, and our own scripts fit the constants to them. Outside our DFT code they also relax the atoms, and they correct VASP's stress for its cutoff."}, "notes": ["Our DFT code strained the relaxed crystal, in r²SCAN."], "values": {"bulk_modulus_in_GPa": 228, "shear_modulus_in_GPa": 98, "Young's_modulus_in_GPa": 256}, "structure": {"origin_choice": 2, "cell": {"a": 4.872, "c": 10.595}, "sites": [["Zr", "4a", 0, 0.25, 0.125], ["Ge", "4b", 0, 0.25, 0.625], ["O", "16f", 0.172, 0.0166, 0.2935]], "relaxed_in": "r²SCAN", "starting_structure": "a measured one from the Crystallography Open Database"}, "notes_on_the_results": {"notes": ["Elastic constants in GPa (atoms relaxed under strains of about 1%, x along a and y in the plane of a and b): C₁₁ = 421, C₁₂ = 180, C₁₃ = 140, C₃₃ = 320, C₄₄ = 79.4, C₆₆ = 108, C₁₆ = 23.4.", "A polycrystal, by Hill's mean: bulk modulus 228 GPa, shear modulus 97.6 GPa, Young's modulus 256 GPa, Poisson's ratio 0.31."]}, "run_times": {"this_calculation": ["Our DFT code, r²SCAN relaxation in a fixed cell for the elastic constants, 4 runs (12 atoms, 144 k-points): from 9 s (4 steps) to 14 s (5 steps) on 16 vCPUs (Intel Xeon), summing to 44 s.", "Our DFT code, r²SCAN relaxation in a fixed cell for the elastic constants (12 atoms, 144 k-points, 2 steps): 9 s on 4 vCPUs (Intel Xeon).", "Together these used 12 vCPU-minutes."]}}